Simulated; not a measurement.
{"property": "core-level binding energies and their shifts (XPS)", "surface": "α-quartz SiO₂(0001) with 9.7 geminal silanols per nm²", "species": "SiF2 (silicon difluoride), adsorbed whole. Its Si is bonded to 1 O of the surface. It accepts 1 hydrogen bond.", "structure_from": "r²SCAN+rVV10 in our DFT code relaxed it, after a search with a learned potential. It's the lowest structure found in which the adsorbate stays whole, and its reactions, which may lead lower, weren't searched for. In that functional it lies at -0.71 eV from the clean slab and the free adsorbate.", "series": ["Core levels after adsorption of SiF2 on hydroxylated SiO₂, changing its form and face"], "slab": "The slab was cut from the bulk crystal, with five planes of Si. Its lowest layers are held at the bulk's places, and their cut bonds are capped with OH. Its top was annealed with the learned potential PET-MAD-S 1.6, and r²SCAN+rVV10 then chose among several forms. Here its cell has 36 Si, 84 O, 28 H and 2 F in all, on 1.44 nm², which makes 0.70 of the added species per nm².", "definition": "A binding energy is the energy that takes one electron out of that atom's core shell, with the other electrons relaxed and the nuclei held, as in the main line of an X-ray photoelectron spectrum (XPS). It counts from the clean face's vacuum level, with the substrate's own lines held where they are on the clean face, as spectra are aligned in practice. A measured spectrum counts from the sample's Fermi level, and so lies several eV lower, so it's the distances between the lines here, the substrate's included, that compare with one. A shift is this line less the other, so that a positive one is a higher binding energy. Its initial-state part is the change in the depth of the shell's Kohn–Sham level without a hole, and its final-state part is the rest, which is negative where the hole is better screened. Satellites, multiplets and vibrations are left out.", "method": "Plane-wave PAW DFT in VASP 6.6.1, in r²SCAN, HSE06 and PBEsol, all on that one structure, with a cutoff of 450 eV, real-space projectors, Gaussian smearing of 0.05 eV, the Γ point, and the Coulomb kernel cut off across the vacuum. The PAW files are Si_GW, O, H and F. Each energy is the difference of two self-consistent total energies, with and without the hole (ΔSCF). The hole is spherical and has no spin, and the rest of the core is frozen. The runs have no spin. The electron leaves the slab. Our own classical correction turns the thin slab, with a hole in every cell, into a thick solid with one hole. It treats the hole as a charge in a layered dielectric (after Komsa and Pasquarello, Phys. Rev. Lett. 110, 095505, 2013), whose permittivity is the slab's own answer to a field in r²SCAN. With a hole the bands' fillings are held, with few or no empty bands, so VASP's warnings of too few bands and of their order are expected. The energy is minimised until a step gains under 3 meV, or for at most 16 steps (twice, if those still gain over 30), in PBEsol from the ground state's orbitals, and then in each other functional from the last one's. That aims at the state which grows out of the ground state, though where the hole pulls an empty level down, electrons can drift into it. Charges are Bader's, from critic2, and count the hole's own. They're only a rough guide to a shift, since a hole makes its atom's basin swell, and the border between two atoms of one element moves easily. So a species' gain of Bader electrons overstates what the hole draws from the slab, most of all where its atom is bonded to the surface. A bond here is a distance within about 0.4 Å of the sum of two covalent radii.", "scale": "The calculation gives only differences, so each functional is made to match one measured line of each element, which no shift depends on: Si 2p3/2 at 107.1 eV in SiH4 gas (our estimate from the 107.3 eV that Ozaki et al., 2016 give for Si 2p, which we take for the doublet's centre); F 1s at 694.31 eV in HF gas (as given by Beach, 1985); O 1s at 539.9 eV in H2O gas (as given by Ozaki et al., 2016).", "known_errors": "Our lab check was on OH, water and small molecules on oxides, half of them on TiO₂. r²SCAN missed 14 measured shifts between two lines of one element in one sample by 0.30 eV on average, or 11% of their mean size (HSE06 by 0.31 eV and PBEsol by 0.29 eV), and by 1.1 at most, and had the right sign in 14 of the 14 of 0.2 eV or more. It missed 4 distances between lines of unlike elements by 0.34 eV on average, or 0.16% (HSE06 by 0.26 eV and PBEsol by 0.53 eV), and by 0.5 at most. That met our own marks. It had no case like this one, with such a species on this sort of substrate, so these values' errors may be larger. On the molecules by which we chose the PAW files, r²SCAN's shifts differed on average from those of all-electron PySCF, whose whole core relaxes, by 0.18 eV for Si (7%; 6 molecules; 0.11 eV in the final-state part alone), 0.03 eV for F (3%; 8 molecules; 0.01 eV in the final-state part alone) and 0.03 eV for O (2%; 8 molecules; 0.05 eV in the final-state part alone). In tests on a few insulators and semiconductors, a line moved by 0.03 eV on average and 0.16 at most with the holes twice as far apart, at the same coverage (21 holes, in PBEsol); by 0.03 eV on average and 0.10 at most with a thicker slab (9 holes, in PBEsol); by 0.01 eV on average and 0.08 at most with a finer k-mesh (15 holes, in PBEsol); by 0.03 eV on average and 0.13 at most with a cutoff of 600 eV and exact projectors (9 holes, in r²SCAN). Between our thin slabs of one compound, the distance of the substrate's own lines from each other varies by up to about 0.4 eV (0.7 in SrTiO₃). No shift of a surface species from a free molecule was checked against measurements, and such a one also has the error of the face's vacuum level. The lines are for this coverage, and include the field of the species in the other cells. In three PBEsol tests outside metals, a quarter of the coverage moved a line by 0.14 to 0.37 eV, or 14 to 27% of the species' change to the vacuum level. A line also depends on its structure: bonds 0.02 Å shorter moved one molecule's Hf 4f by 0.22 eV.", "substrate": {"about": "Its own lines are of a hole on one atom near the clean slab's middle, which is only 5 Å under its outermost atoms, moved by their initial-state shifts to the mean of that element's atoms there.", "binding_energy_eV": {"Si 2p3/2": {"r²SCAN": 108.69, "HSE06": 108.74, "PBEsol": 108.44}, "O 1s": {"r²SCAN": 538.0, "HSE06": 537.98, "PBEsol": 537.98}}, "electronic_permittivity_in_the_slab's_middle_in_r²SCAN": 2.4, "change_of_the_vacuum_level_from_the_clean_face's_in_r²SCAN_eV": 0.34}, "lines": [{"line": "Si 2p3/2", "atom": "Si1", "which_is": "Si in SiF2, bonded to 2 F, and to O of the surface", "atoms_like_it_with_itself": 1, "bond_lengths_ang": {"F": [1.64, 1.66], "surface O": [2.04]}, "height_over_the_clean_face's_outermost_heavy_atom_ang": 1.9, "binding_energy_eV": {"r²SCAN": 108.02, "HSE06": 108.18, "PBEsol": 107.96}, "shifts": [{"from": "the substrate's own line", "eV": {"r²SCAN": -0.67, "HSE06": -0.56, "PBEsol": -0.48}, "initial-state_part_in_r²SCAN_eV": -1.19, "final-state_part_in_r²SCAN_eV": 0.52}, {"from": "free SiF2's Si bonded to 2 F", "eV": {"r²SCAN": -2.19, "HSE06": -2.18, "PBEsol": -2.23}, "initial-state_part_in_r²SCAN_eV": -0.8, "final-state_part_in_r²SCAN_eV": -1.39}], "in_r²SCAN": {"bader_charge_without_and_with_the_hole_e": [1.73, 2.16], "species'_gain_of_bader_electrons_with_the_hole": 0.26, "correction_for_the_hole's_images_already_included_eV": 2.58}}, {"line": "F 1s", "atom": "F2", "which_is": "F in SiF2, bonded to Si", "atoms_like_it_with_itself": 2, "bond_lengths_ang": {"Si": [1.64]}, "height_over_the_clean_face's_outermost_heavy_atom_ang": 1.5, "binding_energy_eV": {"r²SCAN": 691.29, "HSE06": 691.19, "PBEsol": 691.23}, "shifts": [{"from": "free SiF2's F bonded to Si", "eV": {"r²SCAN": -1.93, "HSE06": -1.92, "PBEsol": -1.98}, "initial-state_part_in_r²SCAN_eV": -0.86, "final-state_part_in_r²SCAN_eV": -1.07}], "in_r²SCAN": {"bader_charge_without_and_with_the_hole_e": [-0.87, -0.05], "species'_gain_of_bader_electrons_with_the_hole": 0.09, "range_of_the_like_atoms'_initial-state_shifts_from_this_one_eV": [0.0, 0.3], "correction_for_the_hole's_images_already_included_eV": 2.55}}, {"line": "O 1s", "atom": "O3", "which_is": "surface O bonded to H and Si, and to Si of the species", "atoms_like_it_with_itself": 1, "bond_lengths_ang": {"H": [1.01], "Si": [1.65], "species Si": [2.04]}, "hydrogen_bonds": ["donated to O, 1.61 Å from the H"], "height_over_the_clean_face's_outermost_heavy_atom_ang": -0.1, "binding_energy_eV": {"r²SCAN": 538.85, "HSE06": 538.81, "PBEsol": 538.76}, "shifts": [{"from": "the substrate's own line", "eV": {"r²SCAN": 0.84, "HSE06": 0.83, "PBEsol": 0.78}, "initial-state_part_in_r²SCAN_eV": 0.86, "final-state_part_in_r²SCAN_eV": -0.02}], "in_r²SCAN": {"bader_charge_without_and_with_the_hole_e": [-1.56, -0.94], "correction_for_the_hole's_images_already_included_eV": 2.4}}], "agreement_of_the_functionals": {"shifts_whose_sign_they_agree_on": 4, "shifts_whose_sign_they_disagree_on": 0, "their_mean_span": "0.09 eV, or 6% of the shifts' mean size"}, "clean_face's_top_atoms'_binding_energies_in_r²SCAN_eV": ["O bonded to H and Si, 0.3 Å deep: 538.32", "Si bonded to 4 O, 1.0 Å deep: 108.69", "O bonded to 2 Si, 1.5 Å deep: 538.17", "O bonded to 2 Si, 2.3 Å deep: 538.12", "Si bonded to 4 O, 2.8 Å deep: 108.73"], "structure": {"about": "In Å, with z along the outward normal. The atoms with lines are numbered, and the rest of the species and the slab's nearest atoms follow.", "cell_ang": [[12.878, 0.0, 0.0], [-6.439, 11.153, 0.0], [0.0, 0.0, 22.0]], "atoms": ["Si1 0.00 0.00 0.00", "F2 0.64 1.46 -0.40", "O3 -0.48 -0.21 -1.97", "F 1.38 -0.88 -0.29", "H -0.70 -1.18 -2.13", "Si -0.90 1.09 -2.90", "H 2.53 0.00 -1.19", "O -0.84 -2.78 -2.00", "O 0.44 1.82 -3.38", "O -1.82 2.07 -1.98", "O 3.20 0.39 -1.79", "O -1.72 0.66 -4.22", "H -2.77 1.85 -1.95", "H -1.79 -3.03 -1.97", "H 3.34 2.10 -1.92", "O -3.20 -1.26 -3.40", "H -1.37 3.73 -1.98", "O 1.39 -2.85 -3.38", "Si -2.78 -0.44 -4.72"]}, "run_times": ["the ground state of a slab in VASP, in PBEsol and then r²SCAN and then HSE06, with its answer to a field (150 atoms): 2,497 s on 16 vCPUs (Intel Xeon).", "a core hole of a slab in VASP, in PBEsol and then r²SCAN and then HSE06, 3 runs (150 atoms): 1,056 to 1,274 s each on 16 vCPUs (AMD EPYC, Intel Xeon)."]}